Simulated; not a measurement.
{"formula": "CaVF6", "space_group": "C2/m", "property": "magnetic ground state among collinear orders", "method": {"name": "r²SCAN+U (U = 1 eV on V)", "program": "dft", "known_error": "On oxides and halides with a U in our tests, it told rightly whether a magnet has a net moment or is an antiferromagnet in 158 of 184, missed measured ordered moments by 0.3 μB on average, and gave an order to 10 of 11 that really have none. Its competing phases and elements may have used any of our builds. Put on one zero, their energies agreed within 0.13 meV per atom in nine of ten, but about one magnetic run in fifty ended in another state."}, "notes": ["The moments are spins alone, and a site's is that within a sphere whose radius is about 0.4 of its atom's shortest bond.", "In our tests on five chlorides and bromides, the gap in r²SCAN with a U was up to 1.5 eV too narrow. We have tested no fluoride, whose gap may be several eV too narrow.", "A U can give moments to a compound with one d electron that really has none, as it does the metal SrVO₃, and VO₂, whose ions really pair."], "caution": "Some of these results are doubtful; see the notes after them.", "values": {"magnetic_order": "ferromagnetic", "kind_of_order_is_decided_in_this_method": false, "net_moment_μB_per_formula_unit": 1.0, "magnetisation_T": 0.091, "site_moments_μB": {"V": 0.79}, "list_of_orders": [{"order": "parallel spins", "energy_meV_per_magnetic_atom": 0}, {"order": "spins opposed in none of the V–V pairs at 5.56 Å, half at 5.65 Å and all at 5.83 Å", "energy_meV_per_magnetic_atom": 0.1}, {"order": "spins opposed in all of the V–V pairs at 5.56 Å, half at 5.65 Å and none at 5.83 Å", "energy_meV_per_magnetic_atom": 0.1}, {"order": "spins opposed in all of the V–V pairs at 5.56 Å, half at 5.65 Å and all at 5.83 Å", "energy_meV_per_magnetic_atom": 0.2}]}, "structure": {"cell": {"a": 9.692, "b": 5.831, "c": 5.559, "beta": 125.15}, "sites": [["Ca", "2a", 0, 0, 0], ["V", "2d", 0, 0.5, 0.5], ["F", "4i", 0.2748, 0, 0.3705], ["F", "8j", 0.0464, 0.274, 0.767]], "relaxed_in": "r²SCAN+U (U = 1 eV on V)", "starting_structure": "a calculated one from the Open Quantum Materials Database"}, "ground_state": {"method": "r²SCAN+U", "program": "dft", "energy_above_hull_meV_per_atom": 0}, "notes_on_the_results": {"notes": ["By their coarse meshes of k-points, the list's energies can be several meV off.", "The lowest orders that were compared lie within 1 meV per magnetic atom of each other, so in this method the crystal would order only below about 10 K, if at all, unless other pairs of spins couple more strongly.", "The crystal's relaxation moved far from the starting structure.", "The magnetic order is undecided, since the lowest states are too close to rank with confidence. One of them has opposed spins and no net moment, and the values are for another.", "This is the lowest state found from 11 collinear starts. The list's distances and energies, per V, are from rougher runs with fewer k-points, on the structure relaxed from parallel spins. With the full k-points, and relaxed only where that promised a gain, the best other state lies 0.1 meV per V higher. The gap depends on the order: in r²SCAN+U and on the same k-points, another state, with opposed spins and no net moment, has a gap that is 0.06 eV wider. The list leaves out further states, from +0.2 up.", "The electrons with a U may settle in several states, and this is the lowest that a search found in this cell."]}}